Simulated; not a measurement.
{"formula": "Zn2GeO4", "space_group": "R-3", "property": "relaxed structure and ground state", "method": {"name": "MS2", "program": "VASP 6.6.1", "in_general": "The crystal is relaxed with density functional theory in VASP, a plane-wave PAW code, using MS2, a meta-GGA functional, with spin. DFT starts from a learned potential's guess (PET-MAD or PET-OMat) where that lies near the starting structure, and from the starting structure too where the guess goes far. A few collinear magnetic orders are tried wherever a moment survives, and the relaxation keeps the starting symmetry unless such an order lowers it. All this is at 0 K, for perfectly ordered crystals, without zero-point energy, spin–orbit coupling, a Hubbard U or long-range dispersion forces. VASP gives the energies, forces and stresses, and our own optimiser moves the atoms and the cell, with the stress corrected for the finite cutoff. In our tests, runs on one structure settled in states up to 0.17 eV per atom apart, and volumes were up to 8% too small."}, "values": {"volume_Å3_per_atom": 13.3, "density_g_per_cm3": 4.77, "formation_energy_eV_per_atom": -1.586, "band_gap_eV": 2.29, "least_direct_gap_eV": 2.29, "magnetic_order": "none"}, "structure": {"cell": {"a": 14.259, "c": 9.516}, "sites": [["Zn", "18f", 0.0217, 0.2119, 0.0845], ["Zn", "18f", 0.0249, 0.2156, 0.4176], ["Ge", "18f", 0.0198, 0.2143, 0.75], ["O", "18f", 0.0025, 0.3281, 0.7495], ["O", "18f", 0.0846, 0.2088, 0.9045], ["O", "18f", 0.0882, 0.2105, 0.5974], ["O", "18f", 0.1012, 0.214, 0.2502]], "relaxed_in": "MS2", "starting_structure": "a measured one from the Crystallography Open Database", "before_relaxation": {"space_group": "R-3", "cell": {"a": 14.27, "c": 9.581}, "sites": [["Zn", "18f", 0.021, 0.215, 0.083], ["Zn", "18f", 0.021, 0.215, 0.417], ["Ge", "18f", 0.021, 0.215, 0.75], ["O", "18f", 0.001, 0.329, 0.75], ["O", "18f", 0.091, 0.221, 0.904], ["O", "18f", 0.091, 0.222, 0.597], ["O", "18f", 0.109, 0.223, 0.25]]}}, "measured": ["Measured at an unlisted temperature: a = 14.270 Å and c = 9.581 Å (Soviet Physics Crystallography 15, 387, 1970; COD 9014631). The relaxed volume is 0.8% smaller. In the measured cell, the relaxed fractional coordinates put every atom within 0.16 Å of its measured place."], "notes_on_the_results": {"notes": ["Relaxed Zn₂GeO₄: space group R-3, 42 atoms in the primitive cell, 13.30 Å³ per atom, 4.77 g/cm³", "Neighbours: Zn1 and Zn2 have 4 O at 1.93 to 1.98 Å [ZnO₄ tetrahedron, angles 103 to 117°]. Ge has 4 O (3 at 1.76 and 1 at 1.77 Å) [GeO₄ tetrahedron, angles 105 to 112°]. O1, O2, O3 and O4 have 1 Ge at 1.76 to 1.77 Å and 2 Zn at 1.93 to 1.98 Å. The shortest Zn–Ge distance is 3.16 Å and Zn–Zn 3.17 Å.", "DFT ends in this structure both from the starting structure and from a learned potential's guess.", "Formation energy: −1.586 eV per atom, from hcp Zn (space group P6_3/mmc), Ge (space group Fd-3m) and O₂ molecules.", "Magnetism: no moments survive from a start with parallel spins.", "Band gap (MS2): 2.29 eV, direct, at Γ."]}, "run_times": {"this_calculation": ["The learned potential PET-MAD, first guess at the structure, which DFT may not use (42 atoms): 16 s on 4 vCPUs (AMD EPYC).", "VASP, MS2 single point, 3 runs (42 atoms): from 7.2 min (2×2×2 k-mesh, spin-polarised, light settings) to 23 min (54 k-points) on 16 vCPUs, summing to 45 min.", "The learned potential PET-OMat, finite-difference Hessian to precondition DFT's relaxation, 2 runs (42 atoms): 15 to 17 s each on 4 vCPUs (Intel Xeon).", "VASP, MS2 relaxation, 2 runs (42 atoms, 2×2×2 k-mesh): 28 min (4 steps) and 47 min (7 steps) on 16 vCPUs (AMD EPYC).", "VASP, MS2 single point with band energies (42 atoms, 3×3×3 k-mesh, bands at 50 k-points): 63 min on 16 vCPUs (AMD EPYC).", "Together these used 49 vCPU-hours."]}}